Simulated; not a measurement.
{"formula": "Ba2InGa7", "space_group": "P-4m2", "property": "plasma frequency and Fermi velocity", "method": {"name": "r²SCAN", "program": "The DFT code and BoltzTraP2 26.3.1", "known_error": "In our tests on 28 metals, its plasma frequencies missed the measured ones by 13% in the median and were mostly too high, most of all in the magnets Fe and FeSn, at 1.7 and 2.6 times the measured."}, "notes": ["The sums over the Fermi surface are at 300 K, without spin–orbit coupling. The plasma frequency is Drude's, unscreened. All electrons are taken to have one mean free path λ, which isn't calculated. Correlations that make electrons heavier are left out."], "caution": "Some of these results are doubtful; see the notes after them.", "structure": {"cell": {"a": 4.62, "c": 10.901}, "sites": [["Ba", "2g", 0, 0.5, 0.2581], ["In", "1a", 0, 0, 0], ["Ga", "1b", 0.5, 0.5, 0], ["Ga", "1c", 0.5, 0.5, 0.5], ["Ga", "1d", 0, 0, 0.5], ["Ga", "2g", 0, 0.5, 0.624], ["Ga", "2g", 0, 0.5, 0.8613]], "relaxed_in": "r²SCAN", "starting_structure": "a calculated one from the Alexandria database"}, "values": {"plasma_frequency_eV": 3.96, "rms_fermi_velocity_1e5_m_per_s": 7.47, "resistivity_times_mean_free_path_1e-16_ohm_m2": 25.6, "lowest_plasma_frequency_eV": 2.59, "highest_plasma_frequency_eV": 4.5, "resistivity_times_mean_free_path_along_best_axis_1e-16_ohm_m2": 20.7, "resistivity_times_mean_free_path_along_worst_axis_1e-16_ohm_m2": 48.7}, "ground_state": {"method": "r²SCAN", "program": "dft", "energy_above_hull_meV_per_atom": 10, "magnetic_order": "none"}, "notes_on_the_results": {"notes": ["The plasma frequency is 4.50 eV in the ab plane and 2.59 along c, with a root mean square of 3.96. On their own k-mesh, these sums have 0.25 states per eV and atom at the Fermi level.", "The resistivity times λ is 20.7 × 10⁻¹⁶ Ω m² in the ab plane and 48.7 along c, with a harmonic mean of 25.6.", "These figures aren't quite converged: between the two densest k-meshes that were used, the lowest, the middle and the highest plasma frequency differ by 0.02, 0.17 and 0.17 eV, and their root mean square by 3%.", "A check of the slopes at some points suggests that the interpolation makes the plasma frequency about 5% too low."]}, "run_times": {"this_property": ["r²SCAN single point with band energies (10 atoms, 196 k-points, bands at 40 k-points): 26 s on 4 vCPUs (AMD EPYC).", "r²SCAN single point with band energies, 16 runs (10 atoms, 196 k-points): from 12 s (bands at 98 k-points) to 2.3 min (bands at 2,719 k-points) on 16 vCPUs (AMD EPYC), summing to 14 min.", "BoltzTraP2, band interpolation and Boltzmann transport, 5 runs (10 atoms): from 4 s (5 bands, 40 irreducible k-points) to 19 s (6 bands, 1,470 irreducible k-points) on 4 vCPUs (AMD EPYC), summing to 49 s.", "BoltzTraP2, band interpolation and Boltzmann transport, 2 runs (10 atoms, 6 bands): 91 s (3,969 irreducible k-points) and 11 min (10,875 irreducible k-points) on 32 vCPUs.", "Together these used 10 vCPU-hours."]}}